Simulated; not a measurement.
{"material": "amorphous In₀.₆Sr₀.₄O₁.₃ on 4H-SiC", "family": "amorphous insulators on GaN and silicon carbide", "design": {"channel": "4H-SiC", "host": "In", "guest": "Sr", "share": 0.4, "nitrogen": 0}, "what": "one periodic stack of amorphous In₀.₆Sr₀.₄O₁.₃ and 4H-SiC(0001), with two interfaces", "formula": "In26Sr17C120H24O68Si120", "method": "Quenched from the melt with the learned potential PET-MAD, and partly relaxed in r²SCAN with the channel's inner planes held. The barriers use this stack's line-up, HSE06 edges for the channel, and dielectric-dependent PBE0 edges for the vibrating glass. The channel is two mirrored halves, whose backs are capped with hydrogen and face each other across a gap.", "check_against_measurements": {"summary": "Barriers for holes were compared with 18 photoemission values from three groups, mostly of simple oxides on GaN. A change of insulator within one group's values was 0.63 eV off, against 1.03 eV for predicting no change, but among the metal oxides alone it was hardly better than predicting no change. Barriers for electrons failed the same check (1.6 eV off, no better than no change), and oxynitrides, the interface's own dipole and the other properties are unchecked.", "properties": {"barrier for holes": {"bar": "missed, with an error in a change of 0.63 eV, where 0.5 was allowed and predicting no change gives 1.03", "least_change_taken_as_resolved": "0.65 eV"}}, "failed": {"barrier for electrons": "an error in a change of 1.63 eV, against a bar of 0.50 and 1.60 for predicting no change"}}, "known_limit": "Against 12 measured cases on GaN and SiC, ten of this method's conduction edges were within about 0.8 eV, as often high as low. MgO's was about 3 eV too low, and that of an oxide of Al and Ti 1.5 eV too high. So a change in the barrier for electrons between insulators was no better than predicting none.", "caveats": ["By our own rule, a cell is partly crystallised if its cations' strongest Bragg peak is over half a perfect crystal's. Glassy ones have 0.15 to 0.4 of it, and some lie between.", "The hybrid's gaps of these glasses can miss those of real films by about 2 eV either way. Silica's is 9.9 eV against a measured 8.9 (Afanas'ev and Stesmans, 2000), and MgO's barriers on GaN are 2.3 eV for holes and 0.1 for electrons, against a measured 1.2 and 2.8 (Supardan and colleagues, 2019)."], "quench_ps": 13.8, "partly_crystallised": false, "strongest_bragg_peak_of_the_cations": 0.451, "barriers_ev": {"electrons": -2.533, "holes": 2.903}, "r2scan_gap_at_one_k_point_ev": 0.392, "largest_force_left_ev_angstrom": 0.114, "structure_from_learned_potential": {"lattice_angstrom": [[9.228, 5.328, 0.0], [-9.228, 5.328, 0.0], [0.0, 0.0, 47.727]], "sites_fractional": [["Si", 0.9991, 0.4986, 0.574], ["Si", 0.1672, 0.8326, 0.5736], ["Si", 0.002, 0.9992, 0.5747], ["Si", 0.1671, 0.3303, 0.5738], ["Si", 0.3314, 0.664, 0.5743], ["Si", 0.3385, 0.1749, 0.5739], ["Si", 0.503, 0.5066, 0.5751], ["Si", 0.6647, 0.8424, 0.5746], ["Si", 0.4915, 0.9933, 0.5763], ["Si", 0.6648, 0.3352, 0.5759], ["Si", 0.8337, 0.667, 0.5744], ["Si", 0.8381, 0.1683, 0.5741], ["C", 0.1657, 0.6649, 0.5608], ["C", 0.3331, 0.0027, 0.5614], ["C", 0.1674, 0.1657, 0.5607], ["C", 0.3334, 0.4993, 0.5613], ["C", 0.4943, 0.832, 0.5609], ["C", 0.5041, 0.3399, 0.5609], ["C", 0.6686, 0.6728, 0.5617], ["C", 0.8367, 0.0024, 0.5608], ["C", 0.6642, 0.1644, 0.5634], ["C", 0.8324, 0.4987, 0.5615], ["C", 0.0004, 0.8329, 0.561], ["C", 0.0019, 0.335, 0.5606], ["Si", 0.1665, 0.6662, 0.5214], ["Si", 0.3335, 0.0005, 0.5218], ["Si", 0.1666, 0.1663, 0.5215], ["Si", 0.3335, 0.4999, 0.5217], ["Si", 0.4987, 0.8332, 0.5217], ["Si", 0.5011, 0.3349, 0.5217], ["Si", 0.667, 0.6678, 0.522], ["Si", 0.8341, 0.0003, 0.5216], ["Si", 0.6656, 0.1659, 0.5225], ["Si", 0.8328, 0.4994, 0.5218], ["Si", 0.9999, 0.8334, 0.5216], ["Si", 0.0004, 0.3337, 0.5214], ["C", 0.1667, 0.5, 0.5084], ["C", 0.3333, 0.8333, 0.5084], ["C", 0.1667, 1.0, 0.5084], ["C", 0.3333, 0.3333, 0.5084], ["C", 0.5, 0.6667, 0.5084], ["C", 0.5, 0.1667, 0.5084], ["C", 0.6667, 0.5, 0.5084], ["C", 0.8333, 0.8333, 0.5084], ["C", 0.6667, 1.0, 0.5084], ["C", 0.8333, 0.3333, 0.5084], ["C", 0.0, 0.6667, 0.5084], ["C", 0.0, 0.1667, 0.5084], ["Si", 0.1667, 0.5, 0.4687], ["Si", 0.3333, 0.8333, 0.4687], ["Si", 0.1667, 1.0, 0.4687], ["Si", 0.3333, 0.3333, 0.4687], ["Si", 0.5, 0.6667, 0.4687], ["Si", 0.5, 0.1667, 0.4687], ["Si", 0.6667, 0.5, 0.4687], ["Si", 0.8333, 0.8333, 0.4687], ["Si", 0.6667, 1.0, 0.4687], ["Si", 0.8333, 0.3333, 0.4687], ["Si", 0.0, 0.6667, 0.4687], ["Si", 0.0, 0.1667, 0.4687], ["C", 0.1667, 0.6667, 0.4555], ["C", 0.3333, 0.0, 0.4555], ["C", 0.1667, 0.1667, 0.4555], ["C", 0.3333, 0.5, 0.4555], ["C", 0.5, 0.8333, 0.4555], ["C", 0.5, 0.3333, 0.4555], ["C", 0.6667, 0.6667, 0.4555], ["C", 0.8333, 0.0, 0.4555], ["C", 0.6667, 0.1667, 0.4555], ["C", 0.8333, 0.5, 0.4555], ["C", 0.0, 0.8333, 0.4555], ["C", 0.0, 0.3333, 0.4555], ["Si", 0.1667, 0.6667, 0.4159], ["Si", 0.3333, 0.0, 0.4159], ["Si", 0.1667, 0.1667, 0.4159], ["Si", 0.3333, 0.5, 0.4159], ["Si", 0.5, 0.8333, 0.4159], ["Si", 0.5, 0.3333, 0.4159], ["Si", 0.6667, 0.6667, 0.4159], ["Si", 0.8333, 0.0, 0.4159], ["Si", 0.6667, 0.1667, 0.4159], ["Si", 0.8333, 0.5, 0.4159], ["Si", 0.0, 0.8333, 0.4159], ["Si", 0.0, 0.3333, 0.4159], ["C", 1.0, 0.5, 0.4028], ["C", 0.1667, 0.8333, 0.4028], ["C", 0.0, 0.0, 0.4028], ["C", 0.1667, 0.3333, 0.4028], ["C", 0.3333, 0.6667, 0.4028], ["C", 0.3333, 0.1667, 0.4028], ["C", 0.5, 0.5, 0.4028], ["C", 0.6667, 0.8333, 0.4028], ["C", 0.5, 1.0, 0.4028], ["C", 0.6667, 0.3333, 0.4028], ["C", 0.8333, 0.6667, 0.4028], ["C", 0.8333, 0.1667, 0.4028], ["Si", 1.0, 0.5, 0.3632], ["Si", 0.1667, 0.8333, 0.3632], ["Si", 0.0, 0.0, 0.3632], ["Si", 0.1667, 0.3333, 0.3632], ["Si", 0.3333, 0.6667, 0.3632], ["Si", 0.3333, 0.1667, 0.3632], ["Si", 0.5, 0.5, 0.3632], ["Si", 0.6667, 0.8333, 0.3632], ["Si", 0.5, 1.0, 0.3632], ["Si", 0.6667, 0.3333, 0.3632], ["Si", 0.8333, 0.6667, 0.3632], ["Si", 0.8333, 0.1667, 0.3632], ["C", 0.1667, 0.6667, 0.3499], ["C", 0.3333, 0.0, 0.3499], ["C", 0.1667, 0.1667, 0.3499], ["C", 0.3333, 0.5, 0.3499], ["C", 0.5, 0.8333, 0.3499], ["C", 0.5, 0.3333, 0.3499], ["C", 0.6667, 0.6667, 0.3499], ["C", 0.8333, 0.0, 0.3499], ["C", 0.6667, 0.1667, 0.3499], ["C", 0.8333, 0.5, 0.3499], ["C", 0.0, 0.8333, 0.3499], ["C", 0.0, 0.3333, 0.3499], ["H", 0.1667, 0.6667, 0.3275], ["H", 0.3333, 0.0, 0.3275], ["H", 0.1667, 0.1667, 0.3275], ["H", 0.3333, 0.5, 0.3275], ["H", 0.5, 0.8333, 0.3275], ["H", 0.5, 0.3333, 0.3275], ["H", 0.6667, 0.6667, 0.3275], ["H", 0.8333, 0.0, 0.3275], ["H", 0.6667, 0.1667, 0.3275], ["H", 0.8333, 0.5, 0.3275], ["H", 0.0, 0.8333, 0.3275], ["H", 0.0, 0.3333, 0.3275], ["Si", 0.0049, 0.5019, 0.0006], ["Si", 0.1707, 0.8365, 0.9997], ["Si", 0.9997, 0.006, 0.9989], ["Si", 0.1665, 0.3362, 0.9998], ["Si", 0.3387, 0.669, 0.0011], ["Si", 0.3339, 0.1704, 0.9984], ["Si", 0.5039, 0.5021, 0.0005], ["Si", 0.6698, 0.8341, 0.9988], ["Si", 0.5007, 0.0019, 0.0006], ["Si", 0.6705, 0.3372, 0.9998], ["Si", 0.8386, 0.6696, 0.9988], ["Si", 0.8294, 0.1693, 0.9993], ["C", 0.1706, 0.6694, 0.0134], ["C", 0.3343, 0.004, 0.0128], ["C", 0.1685, 0.1699, 0.0127], ["C", 0.3359, 0.5011, 0.0134], ["C", 0.5046, 0.836, 0.0132], ["C", 0.5015, 0.3344, 0.0128], ["C", 0.6712, 0.6691, 0.0126], ["C", 0.8319, 0.0015, 0.0127], ["C", 0.6648, 0.1691, 0.0138], ["C", 0.8377, 0.5034, 0.0129], ["C", 0.0027, 0.8372, 0.0122], ["C", 0.0003, 0.3344, 0.0134], ["Si", 0.1672, 0.6671, 0.0528], ["Si", 0.3333, 0.0012, 0.0524], ["Si", 0.167, 0.1671, 0.0522], ["Si", 0.3335, 0.4998, 0.0527], ["Si", 0.5015, 0.8341, 0.0527], ["Si", 0.4998, 0.3329, 0.0524], ["Si", 0.6678, 0.6674, 0.0524], ["Si", 0.8328, 0.0001, 0.0522], ["Si", 0.6663, 0.1671, 0.0527], ["Si", 0.834, 0.5006, 0.0525], ["Si", 0.0003, 0.8341, 0.0521], ["Si", 0.9999, 0.3331, 0.0526], ["C", 0.1667, 0.5, 0.0658], ["C", 0.3333, 0.8333, 0.0658], ["C", 0.1667, 1.0, 0.0658], ["C", 0.3333, 0.3333, 0.0658], ["C", 0.5, 0.6667, 0.0658], ["C", 0.5, 0.1667, 0.0658], ["C", 0.6667, 0.5, 0.0658], ["C", 0.8333, 0.8333, 0.0658], ["C", 0.6667, 1.0, 0.0658], ["C", 0.8333, 0.3333, 0.0658], ["C", 0.0, 0.6667, 0.0658], ["C", 0.0, 0.1667, 0.0658], ["Si", 0.1667, 0.5, 0.1055], ["Si", 0.3333, 0.8333, 0.1055], ["Si", 0.1667, 1.0, 0.1055], ["Si", 0.3333, 0.3333, 0.1055], ["Si", 0.5, 0.6667, 0.1055], ["Si", 0.5, 0.1667, 0.1055], ["Si", 0.6667, 0.5, 0.1055], ["Si", 0.8333, 0.8333, 0.1055], ["Si", 0.6667, 1.0, 0.1055], ["Si", 0.8333, 0.3333, 0.1055], ["Si", 0.0, 0.6667, 0.1055], ["Si", 0.0, 0.1667, 0.1055], ["C", 0.1667, 0.6667, 0.1187], ["C", 0.3333, 0.0, 0.1187], ["C", 0.1667, 0.1667, 0.1187], ["C", 0.3333, 0.5, 0.1187], ["C", 0.5, 0.8333, 0.1187], ["C", 0.5, 0.3333, 0.1187], ["C", 0.6667, 0.6667, 0.1187], ["C", 0.8333, 0.0, 0.1187], ["C", 0.6667, 0.1667, 0.1187], ["C", 0.8333, 0.5, 0.1187], ["C", 0.0, 0.8333, 0.1187], ["C", 0.0, 0.3333, 0.1187], ["Si", 0.1667, 0.6667, 0.1583], ["Si", 0.3333, 0.0, 0.1583], ["Si", 0.1667, 0.1667, 0.1583], ["Si", 0.3333, 0.5, 0.1583], ["Si", 0.5, 0.8333, 0.1583], ["Si", 0.5, 0.3333, 0.1583], ["Si", 0.6667, 0.6667, 0.1583], ["Si", 0.8333, 0.0, 0.1583], ["Si", 0.6667, 0.1667, 0.1583], ["Si", 0.8333, 0.5, 0.1583], ["Si", 0.0, 0.8333, 0.1583], ["Si", 0.0, 0.3333, 0.1583], ["C", 1.0, 0.5, 0.1713], ["C", 0.1667, 0.8333, 0.1713], ["C", 0.0, 0.0, 0.1713], ["C", 0.1667, 0.3333, 0.1713], ["C", 0.3333, 0.6667, 0.1713], ["C", 0.3333, 0.1667, 0.1713], ["C", 0.5, 0.5, 0.1713], ["C", 0.6667, 0.8333, 0.1713], ["C", 0.5, 1.0, 0.1713], ["C", 0.6667, 0.3333, 0.1713], ["C", 0.8333, 0.6667, 0.1713], ["C", 0.8333, 0.1667, 0.1713], ["Si", 1.0, 0.5, 0.211], ["Si", 0.1667, 0.8333, 0.211], ["Si", 0.0, 0.0, 0.211], ["Si", 0.1667, 0.3333, 0.211], ["Si", 0.3333, 0.6667, 0.211], ["Si", 0.3333, 0.1667, 0.211], ["Si", 0.5, 0.5, 0.211], ["Si", 0.6667, 0.8333, 0.211], ["Si", 0.5, 1.0, 0.211], ["Si", 0.6667, 0.3333, 0.211], ["Si", 0.8333, 0.6667, 0.211], ["Si", 0.8333, 0.1667, 0.211], ["C", 0.1667, 0.6667, 0.2242], ["C", 0.3333, 0.0, 0.2242], ["C", 0.1667, 0.1667, 0.2242], ["C", 0.3333, 0.5, 0.2242], ["C", 0.5, 0.8333, 0.2242], ["C", 0.5, 0.3333, 0.2242], ["C", 0.6667, 0.6667, 0.2242], ["C", 0.8333, 0.0, 0.2242], ["C", 0.6667, 0.1667, 0.2242], ["C", 0.8333, 0.5, 0.2242], ["C", 0.0, 0.8333, 0.2242], ["C", 0.0, 0.3333, 0.2242], ["H", 0.1667, 0.6667, 0.2467], ["H", 0.3333, 0.0, 0.2467], ["H", 0.1667, 0.1667, 0.2467], ["H", 0.3333, 0.5, 0.2467], ["H", 0.5, 0.8333, 0.2467], ["H", 0.5, 0.3333, 0.2467], ["H", 0.6667, 0.6667, 0.2467], ["H", 0.8333, 0.0, 0.2467], ["H", 0.6667, 0.1667, 0.2467], ["H", 0.8333, 0.5, 0.2467], ["H", 0.0, 0.8333, 0.2467], ["H", 0.0, 0.3333, 0.2467], ["O", 0.1912, 0.9062, 0.7938], ["O", 0.3373, 0.1786, 0.9634], ["Sr", 0.9627, 0.1807, 0.9322], ["O", 0.5162, 0.7497, 0.6684], ["In", 0.6779, 0.6474, 0.9368], ["O", 0.4901, 0.5897, 0.8548], ["In", 0.1214, 0.986, 0.7603], ["Sr", 0.6723, 0.9887, 0.7003], ["Sr", 0.1854, 0.2279, 0.706], ["O", 0.8948, 0.8184, 0.7622], ["Sr", 0.671, 0.1514, 0.636], ["In", 0.1605, 0.4765, 0.6332], ["O", 0.0806, 0.8118, 0.854], ["O", 0.6568, 0.8713, 0.6072], ["O", 0.7264, 0.0729, 0.8509], ["Sr", 0.7453, 0.3758, 0.821], ["In", 0.5718, 0.4635, 0.8767], ["O", 0.5642, 0.1482, 0.7999], ["O", 0.7002, 0.4961, 0.7842], ["In", 0.5967, 0.3227, 0.757], ["O", 0.0248, 0.663, 0.9163], ["In", 0.1895, 0.6758, 0.9415], ["O", 0.4487, 0.1235, 0.7395], ["O", 0.6278, 0.0148, 0.9095], ["O", 0.8378, 0.6627, 0.6085], ["O", 0.0736, 0.3119, 0.6626], ["In", 0.9102, 0.6781, 0.883], ["O", 0.3528, 0.1973, 0.6075], ["O", 0.0005, 0.4977, 0.609], ["O", 0.8802, 0.335, 0.9065], ["In", 0.0774, 0.4282, 0.8007], ["Sr", 0.2686, 0.5017, 0.8834], ["O", 0.4855, 0.5336, 0.9107], ["O", 0.3487, 0.6751, 0.9669], ["Sr", 0.0621, 0.9106, 0.9327], ["O", 0.6661, 0.2426, 0.6816], ["O", 0.9414, 0.6186, 0.7046], ["O", 0.5502, 0.2502, 0.869], ["O", 0.5109, 0.5219, 0.6093], ["In", 0.9274, 0.1777, 0.7582], ["O", 0.17, 0.8252, 0.6075], ["O", 0.3505, 0.7291, 0.9114], ["O", 0.4048, 0.8487, 0.8238], ["O", 0.8155, 0.1768, 0.9664], ["O", 0.202, 0.2665, 0.9069], ["In", 0.6805, 0.7903, 0.7639], ["In", 0.0045, 0.6701, 0.6324], ["O", 0.889, 0.2367, 0.7988], ["In", 0.1645, 0.7909, 0.6945], ["O", 0.8381, 0.9893, 0.6651], ["In", 0.5052, 0.3664, 0.6351], ["In", 0.7266, 0.4509, 0.6985], ["Sr", 0.2234, 0.017, 0.6393], ["O", 0.7195, 0.5002, 0.9107], ["O", 0.5347, 0.4082, 0.72], ["Sr", 0.8968, 0.8482, 0.7018], ["Sr", 0.4131, 0.9282, 0.7677], ["O", 0.677, 0.3474, 0.9656], ["In", 0.3969, 0.805, 0.6421], ["In", 0.5176, 0.8533, 0.9403], ["O", 0.084, 0.4364, 0.7575], ["In", 0.4489, 0.1521, 0.697], ["O", 0.509, 0.5036, 0.9661], ["In", 0.6897, 0.0411, 0.8083], ["In", 0.4535, 0.6743, 0.8186], ["O", 0.3637, 0.2377, 0.6682], ["In", 0.3339, 0.3602, 0.9407], ["Sr", 0.8716, 0.743, 0.8133], ["O", 0.2334, 0.7441, 0.7336], ["O", 0.6646, 0.8194, 0.9635], ["Sr", 0.3757, 0.0652, 0.8341], ["O", 0.9922, 0.5706, 0.8067], ["O", 0.4676, 0.9793, 0.6109], ["O", 0.4453, 0.6781, 0.7741], ["O", 0.6984, 0.9991, 0.7638], ["O", 0.857, 0.1822, 0.6079], ["O", 0.7611, 0.57, 0.8517], ["In", 0.1757, 0.7346, 0.826], ["O", 0.1686, 0.6479, 0.6585], ["O", 0.0223, 0.8152, 0.6627], ["Sr", 0.9926, 0.3994, 0.702], ["O", 0.1621, 0.3188, 0.6081], ["O", 0.4929, 0.9951, 0.9664], ["O", 0.638, 0.5313, 0.6672], ["O", 0.1784, 0.836, 0.9655], ["Sr", 0.9496, 0.6024, 0.7558], ["Sr", 0.5218, 0.171, 0.9345], ["O", 0.8431, 0.6676, 0.9641], ["O", 0.2915, 0.4867, 0.7078], ["O", 0.3745, 0.9478, 0.6745], ["O", 0.1659, 0.3431, 0.9657], ["O", 0.9254, 0.1528, 0.7163], ["O", 0.018, 0.5094, 0.9659], ["O", 0.8263, 0.8039, 0.904], ["O", 0.6459, 0.7568, 0.7211], ["O", 0.7868, 0.3681, 0.7353], ["O", 0.15, 0.9724, 0.7163], ["In", 0.7114, 0.1944, 0.882], ["O", 0.6584, 0.3364, 0.6106], ["Sr", 0.7208, 0.7563, 0.6386], ["In", 0.8531, 0.4648, 0.9375], ["In", 0.5069, 0.5778, 0.6953], ["O", 0.3236, 0.6519, 0.609], ["O", 0.2245, 0.5474, 0.8307], ["O", 0.6828, 0.8266, 0.8111], ["Sr", 0.65, 0.8433, 0.8758], ["In", 0.9764, 0.1331, 0.6355], ["In", 0.2911, 0.59, 0.743], ["O", 0.1247, 0.1777, 0.7637], ["O", 0.0091, 0.9963, 0.6092], ["O", 0.9953, 0.0165, 0.9654]]}, "structure_after_r2scan": {"lattice_angstrom": [[9.228, 5.328, 0.0], [-9.228, 5.328, 0.0], [0.0, 0.0, 47.727]], "sites_fractional": [["Si", 0.9969, 0.4955, 0.5738], ["Si", 0.166, 0.8307, 0.5727], ["Si", 0.999, 0.9957, 0.5748], ["Si", 0.1642, 0.3275, 0.574], ["Si", 0.3278, 0.6597, 0.5732], ["Si", 0.3346, 0.1708, 0.5736], ["Si", 0.5003, 0.5037, 0.5749], ["Si", 0.659, 0.8361, 0.5751], ["Si", 0.4919, 0.9942, 0.5756], ["Si", 0.6629, 0.3329, 0.5755], ["Si", 0.8328, 0.6642, 0.5738], ["Si", 0.8332, 0.1651, 0.5743], ["C", 0.1631, 0.6621, 0.5604], ["C", 0.3319, 0.001, 0.5612], ["C", 0.1642, 0.163, 0.561], ["C", 0.3308, 0.4955, 0.5611], ["C", 0.4924, 0.8303, 0.5609], ["C", 0.5011, 0.3369, 0.561], ["C", 0.6667, 0.67, 0.562], ["C", 0.832, 0.9983, 0.5618], ["C", 0.6629, 0.1637, 0.563], ["C", 0.8307, 0.4961, 0.5613], ["C", 0.9987, 0.831, 0.5608], ["C", 0.999, 0.3312, 0.561], ["Si", 0.1659, 0.6655, 0.5212], ["Si", 0.3335, 0.0003, 0.5215], ["Si", 0.166, 0.1658, 0.5215], ["Si", 0.3329, 0.4988, 0.5215], ["Si", 0.4985, 0.8329, 0.5215], ["Si", 0.5006, 0.3344, 0.5216], ["Si", 0.6668, 0.6675, 0.5219], ["Si", 0.8332, 0.9994, 0.5219], ["Si", 0.6656, 0.1659, 0.5222], ["Si", 0.8326, 0.4989, 0.5216], ["Si", 0.9996, 0.8333, 0.5214], ["Si", 0.9999, 0.333, 0.5214], ["C", 0.1667, 0.5, 0.5084], ["C", 0.3333, 0.8333, 0.5084], ["C", 0.1667, 1.0, 0.5084], ["C", 0.3333, 0.3333, 0.5084], ["C", 0.5, 0.6667, 0.5084], ["C", 0.5, 0.1667, 0.5084], ["C", 0.6667, 0.5, 0.5084], ["C", 0.8333, 0.8333, 0.5084], ["C", 0.6667, 1.0, 0.5084], ["C", 0.8333, 0.3333, 0.5084], ["C", 0.0, 0.6667, 0.5084], ["C", 0.0, 0.1667, 0.5084], ["Si", 0.1667, 0.5, 0.4687], ["Si", 0.3333, 0.8333, 0.4687], ["Si", 0.1667, 1.0, 0.4687], ["Si", 0.3333, 0.3333, 0.4687], ["Si", 0.5, 0.6667, 0.4687], ["Si", 0.5, 0.1667, 0.4687], ["Si", 0.6667, 0.5, 0.4687], ["Si", 0.8333, 0.8333, 0.4687], ["Si", 0.6667, 1.0, 0.4687], ["Si", 0.8333, 0.3333, 0.4687], ["Si", 0.0, 0.6667, 0.4687], ["Si", 0.0, 0.1667, 0.4687], ["C", 0.1667, 0.6667, 0.4555], ["C", 0.3333, 0.0, 0.4555], ["C", 0.1667, 0.1667, 0.4555], ["C", 0.3333, 0.5, 0.4555], ["C", 0.5, 0.8333, 0.4555], ["C", 0.5, 0.3333, 0.4555], ["C", 0.6667, 0.6667, 0.4555], ["C", 0.8333, 0.0, 0.4555], ["C", 0.6667, 0.1667, 0.4555], ["C", 0.8333, 0.5, 0.4555], ["C", 0.0, 0.8333, 0.4555], ["C", 0.0, 0.3333, 0.4555], ["Si", 0.1667, 0.6667, 0.4159], ["Si", 0.3333, 0.0, 0.4159], ["Si", 0.1667, 0.1667, 0.4159], ["Si", 0.3333, 0.5, 0.4159], ["Si", 0.5, 0.8333, 0.4159], ["Si", 0.5, 0.3333, 0.4159], ["Si", 0.6667, 0.6667, 0.4159], ["Si", 0.8333, 0.0, 0.4159], ["Si", 0.6667, 0.1667, 0.4159], ["Si", 0.8333, 0.5, 0.4159], ["Si", 0.0, 0.8333, 0.4159], ["Si", 0.0, 0.3333, 0.4159], ["C", 1.0, 0.5, 0.4028], ["C", 0.1667, 0.8333, 0.4028], ["C", 0.0, 0.0, 0.4028], ["C", 0.1667, 0.3333, 0.4028], ["C", 0.3333, 0.6667, 0.4028], ["C", 0.3333, 0.1667, 0.4028], ["C", 0.5, 0.5, 0.4028], ["C", 0.6667, 0.8333, 0.4028], ["C", 0.5, 1.0, 0.4028], ["C", 0.6667, 0.3333, 0.4028], ["C", 0.8333, 0.6667, 0.4028], ["C", 0.8333, 0.1667, 0.4028], ["Si", 1.0, 0.5, 0.3632], ["Si", 0.1667, 0.8333, 0.3632], ["Si", 0.0, 0.0, 0.3632], ["Si", 0.1667, 0.3333, 0.3632], ["Si", 0.3333, 0.6667, 0.3632], ["Si", 0.3333, 0.1667, 0.3632], ["Si", 0.5, 0.5, 0.3632], ["Si", 0.6667, 0.8333, 0.3632], ["Si", 0.5, 1.0, 0.3632], ["Si", 0.6667, 0.3333, 0.3632], ["Si", 0.8333, 0.6667, 0.3632], ["Si", 0.8333, 0.1667, 0.3632], ["C", 0.1667, 0.6667, 0.3499], ["C", 0.3333, 0.0, 0.3499], ["C", 0.1667, 0.1667, 0.3499], ["C", 0.3333, 0.5, 0.3499], ["C", 0.5, 0.8333, 0.3499], ["C", 0.5, 0.3333, 0.3499], ["C", 0.6667, 0.6667, 0.3499], ["C", 0.8333, 0.0, 0.3499], ["C", 0.6667, 0.1667, 0.3499], ["C", 0.8333, 0.5, 0.3499], ["C", 0.0, 0.8333, 0.3499], ["C", 0.0, 0.3333, 0.3499], ["H", 0.1667, 0.6667, 0.3275], ["H", 0.3333, 0.0, 0.3275], ["H", 0.1667, 0.1667, 0.3275], ["H", 0.3333, 0.5, 0.3275], ["H", 0.5, 0.8333, 0.3275], ["H", 0.5, 0.3333, 0.3275], ["H", 0.6667, 0.6667, 0.3275], ["H", 0.8333, 0.0, 0.3275], ["H", 0.6667, 0.1667, 0.3275], ["H", 0.8333, 0.5, 0.3275], ["H", 0.0, 0.8333, 0.3275], ["H", 0.0, 0.3333, 0.3275], ["Si", 0.0045, 0.5007, 0.0008], ["Si", 0.1713, 0.8353, 0.9997], ["Si", 0.0002, 0.0054, 0.9994], ["Si", 0.1656, 0.3353, 0.0001], ["Si", 0.3382, 0.668, 0.0012], ["Si", 0.3333, 0.1695, 0.999], ["Si", 0.5029, 0.5009, 0.0009], ["Si", 0.6699, 0.8333, 0.9989], ["Si", 0.5008, 0.0013, 0.0009], ["Si", 0.6692, 0.3354, 0.9998], ["Si", 0.8382, 0.6684, 0.999], ["Si", 0.8299, 0.1697, 0.9992], ["C", 0.1703, 0.6684, 0.0133], ["C", 0.3342, 0.0029, 0.0128], ["C", 0.1681, 0.1694, 0.0129], ["C", 0.3354, 0.5004, 0.0133], ["C", 0.5045, 0.8351, 0.013], ["C", 0.5014, 0.3339, 0.0129], ["C", 0.6709, 0.6682, 0.0124], ["C", 0.8322, 0.0015, 0.0124], ["C", 0.6652, 0.1684, 0.0136], ["C", 0.8369, 0.502, 0.0126], ["C", 0.003, 0.8362, 0.012], ["C", 0.9998, 0.3336, 0.0134], ["Si", 0.1671, 0.6669, 0.0528], ["Si", 0.3332, 0.0009, 0.0525], ["Si", 0.1669, 0.167, 0.0524], ["Si", 0.3334, 0.4996, 0.0528], ["Si", 0.5015, 0.8339, 0.0527], ["Si", 0.4999, 0.3327, 0.0526], ["Si", 0.6678, 0.6673, 0.0525], ["Si", 0.8326, 0.0001, 0.0522], ["Si", 0.6663, 0.167, 0.0528], ["Si", 0.8339, 0.5002, 0.0525], ["Si", 0.0005, 0.8338, 0.0521], ["Si", 0.9997, 0.3329, 0.0527], ["C", 0.1667, 0.5, 0.0658], ["C", 0.3333, 0.8333, 0.0658], ["C", 0.1667, 1.0, 0.0658], ["C", 0.3333, 0.3333, 0.0658], ["C", 0.5, 0.6667, 0.0658], ["C", 0.5, 0.1667, 0.0658], ["C", 0.6667, 0.5, 0.0658], ["C", 0.8333, 0.8333, 0.0658], ["C", 0.6667, 1.0, 0.0658], ["C", 0.8333, 0.3333, 0.0658], ["C", 0.0, 0.6667, 0.0658], ["C", 0.0, 0.1667, 0.0658], ["Si", 0.1667, 0.5, 0.1055], ["Si", 0.3333, 0.8333, 0.1055], ["Si", 0.1667, 1.0, 0.1055], ["Si", 0.3333, 0.3333, 0.1055], ["Si", 0.5, 0.6667, 0.1055], ["Si", 0.5, 0.1667, 0.1055], ["Si", 0.6667, 0.5, 0.1055], ["Si", 0.8333, 0.8333, 0.1055], ["Si", 0.6667, 1.0, 0.1055], ["Si", 0.8333, 0.3333, 0.1055], ["Si", 0.0, 0.6667, 0.1055], ["Si", 0.0, 0.1667, 0.1055], ["C", 0.1667, 0.6667, 0.1187], ["C", 0.3333, 0.0, 0.1187], ["C", 0.1667, 0.1667, 0.1187], ["C", 0.3333, 0.5, 0.1187], ["C", 0.5, 0.8333, 0.1187], ["C", 0.5, 0.3333, 0.1187], ["C", 0.6667, 0.6667, 0.1187], ["C", 0.8333, 0.0, 0.1187], ["C", 0.6667, 0.1667, 0.1187], ["C", 0.8333, 0.5, 0.1187], ["C", 0.0, 0.8333, 0.1187], ["C", 0.0, 0.3333, 0.1187], ["Si", 0.1667, 0.6667, 0.1583], ["Si", 0.3333, 0.0, 0.1583], ["Si", 0.1667, 0.1667, 0.1583], ["Si", 0.3333, 0.5, 0.1583], ["Si", 0.5, 0.8333, 0.1583], ["Si", 0.5, 0.3333, 0.1583], ["Si", 0.6667, 0.6667, 0.1583], ["Si", 0.8333, 0.0, 0.1583], ["Si", 0.6667, 0.1667, 0.1583], ["Si", 0.8333, 0.5, 0.1583], ["Si", 0.0, 0.8333, 0.1583], ["Si", 0.0, 0.3333, 0.1583], ["C", 1.0, 0.5, 0.1713], ["C", 0.1667, 0.8333, 0.1713], ["C", 0.0, 0.0, 0.1713], ["C", 0.1667, 0.3333, 0.1713], ["C", 0.3333, 0.6667, 0.1713], ["C", 0.3333, 0.1667, 0.1713], ["C", 0.5, 0.5, 0.1713], ["C", 0.6667, 0.8333, 0.1713], ["C", 0.5, 1.0, 0.1713], ["C", 0.6667, 0.3333, 0.1713], ["C", 0.8333, 0.6667, 0.1713], ["C", 0.8333, 0.1667, 0.1713], ["Si", 1.0, 0.5, 0.211], ["Si", 0.1667, 0.8333, 0.211], ["Si", 0.0, 0.0, 0.211], ["Si", 0.1667, 0.3333, 0.211], ["Si", 0.3333, 0.6667, 0.211], ["Si", 0.3333, 0.1667, 0.211], ["Si", 0.5, 0.5, 0.211], ["Si", 0.6667, 0.8333, 0.211], ["Si", 0.5, 1.0, 0.211], ["Si", 0.6667, 0.3333, 0.211], ["Si", 0.8333, 0.6667, 0.211], ["Si", 0.8333, 0.1667, 0.211], ["C", 0.1667, 0.6667, 0.2242], ["C", 0.3333, 0.0, 0.2242], ["C", 0.1667, 0.1667, 0.2242], ["C", 0.3333, 0.5, 0.2242], ["C", 0.5, 0.8333, 0.2242], ["C", 0.5, 0.3333, 0.2242], ["C", 0.6667, 0.6667, 0.2242], ["C", 0.8333, 0.0, 0.2242], ["C", 0.6667, 0.1667, 0.2242], ["C", 0.8333, 0.5, 0.2242], ["C", 0.0, 0.8333, 0.2242], ["C", 0.0, 0.3333, 0.2242], ["H", 0.1667, 0.6667, 0.2467], ["H", 0.3333, 0.0, 0.2467], ["H", 0.1667, 0.1667, 0.2467], ["H", 0.3333, 0.5, 0.2467], ["H", 0.5, 0.8333, 0.2467], ["H", 0.5, 0.3333, 0.2467], ["H", 0.6667, 0.6667, 0.2467], ["H", 0.8333, 0.0, 0.2467], ["H", 0.6667, 0.1667, 0.2467], ["H", 0.8333, 0.5, 0.2467], ["H", 0.0, 0.8333, 0.2467], ["H", 0.0, 0.3333, 0.2467], ["O", 0.1733, 0.8495, 0.7877], ["O", 0.3358, 0.1777, 0.964], ["Sr", 0.9657, 0.1716, 0.9334], ["O", 0.5199, 0.7361, 0.6673], ["In", 0.6736, 0.6374, 0.9376], ["O", 0.4578, 0.5467, 0.8542], ["In", 0.1969, 0.9955, 0.7555], ["Sr", 0.6487, 0.9461, 0.6995], ["Sr", 0.1851, 0.2268, 0.7033], ["O", 0.8939, 0.8368, 0.7643], ["Sr", 0.6687, 0.1615, 0.6387], ["In", 0.157, 0.4728, 0.6342], ["O", 0.0709, 0.7813, 0.8516], ["O", 0.6386, 0.8489, 0.6085], ["O", 0.7001, 0.0457, 0.8531], ["Sr", 0.6944, 0.3778, 0.818], ["In", 0.5643, 0.4524, 0.878], ["O", 0.5696, 0.1172, 0.8056], ["O", 0.6272, 0.5163, 0.7832], ["In", 0.555, 0.3426, 0.7552], ["O", 0.0208, 0.648, 0.9155], ["In", 0.1881, 0.6695, 0.9416], ["O", 0.4288, 0.1176, 0.7456], ["O", 0.6042, 0.0082, 0.9088], ["O", 0.8393, 0.6578, 0.6079], ["O", 0.0547, 0.3059, 0.6639], ["In", 0.9013, 0.6607, 0.8831], ["O", 0.3449, 0.1879, 0.6074], ["O", 0.9972, 0.4903, 0.6091], ["O", 0.8925, 0.33, 0.9053], ["In", 0.0358, 0.3809, 0.7969], ["Sr", 0.2484, 0.4821, 0.8838], ["O", 0.4845, 0.5302, 0.9106], ["O", 0.3486, 0.6728, 0.9667], ["Sr", 0.04, 0.8841, 0.9348], ["O", 0.6716, 0.2326, 0.6887], ["O", 0.9541, 0.5898, 0.7045], ["O", 0.5585, 0.2488, 0.8685], ["O", 0.5075, 0.519, 0.6093], ["In", 0.9237, 0.0591, 0.7607], ["O", 0.1712, 0.8239, 0.6066], ["O", 0.3496, 0.7218, 0.9107], ["O", 0.379, 0.8016, 0.8246], ["O", 0.819, 0.1812, 0.966], ["O", 0.2046, 0.2628, 0.9073], ["In", 0.6561, 0.727, 0.765], ["In", 0.0086, 0.6667, 0.6309], ["O", 0.9202, 0.1614, 0.7991], ["In", 0.1746, 0.7724, 0.6915], ["O", 0.8365, 0.9821, 0.665], ["In", 0.4972, 0.3585, 0.6333], ["In", 0.7257, 0.4504, 0.6992], ["Sr", 0.2267, 0.0053, 0.6393], ["O", 0.7156, 0.4841, 0.9109], ["O", 0.5012, 0.3765, 0.7154], ["Sr", 0.9107, 0.8603, 0.7017], ["Sr", 0.4323, 0.9113, 0.7716], ["O", 0.6721, 0.3427, 0.9653], ["In", 0.4267, 0.8032, 0.6367], ["In", 0.5143, 0.8504, 0.9413], ["O", 0.0702, 0.4382, 0.7553], ["In", 0.4379, 0.1345, 0.6987], ["O", 0.5067, 0.5012, 0.9663], ["In", 0.7006, 0.0179, 0.8102], ["In", 0.4323, 0.6339, 0.8178], ["O", 0.3665, 0.2263, 0.6671], ["In", 0.3309, 0.356, 0.942], ["Sr", 0.8832, 0.769, 0.8164], ["O", 0.2566, 0.7574, 0.7319], ["O", 0.6653, 0.8177, 0.9631], ["Sr", 0.4038, 0.0161, 0.8446], ["O", 0.9505, 0.5235, 0.8051], ["O", 0.476, 0.9855, 0.6107], ["O", 0.4284, 0.6513, 0.7736], ["O", 0.6841, 0.9477, 0.7658], ["O", 0.8409, 0.1709, 0.6087], ["O", 0.7498, 0.5693, 0.8513], ["In", 0.1502, 0.6909, 0.8228], ["O", 0.1916, 0.6619, 0.6554], ["O", 0.0212, 0.8004, 0.6634], ["Sr", 0.9351, 0.3329, 0.7091], ["O", 0.1562, 0.3146, 0.6088], ["O", 0.4942, 0.9955, 0.9666], ["O", 0.6405, 0.5205, 0.6667], ["O", 0.1801, 0.8326, 0.9652], ["Sr", 0.9745, 0.6213, 0.7555], ["Sr", 0.5096, 0.1644, 0.935], ["O", 0.8437, 0.6672, 0.964], ["O", 0.2914, 0.4808, 0.7069], ["O", 0.4007, 0.9472, 0.6751], ["O", 0.1629, 0.3419, 0.9658], ["O", 0.9131, 0.0976, 0.719], ["O", 0.0174, 0.5073, 0.9659], ["O", 0.8147, 0.7865, 0.9031], ["O", 0.6519, 0.7229, 0.7205], ["O", 0.7592, 0.3968, 0.7415], ["O", 0.1797, 0.9739, 0.7109], ["In", 0.7178, 0.1897, 0.8829], ["O", 0.6557, 0.3329, 0.6104], ["Sr", 0.7334, 0.7515, 0.6382], ["In", 0.8505, 0.447, 0.9378], ["In", 0.5016, 0.5641, 0.6929], ["O", 0.3177, 0.6414, 0.6077], ["O", 0.1929, 0.5066, 0.8259], ["O", 0.6656, 0.7991, 0.8163], ["Sr", 0.6183, 0.8113, 0.877], ["In", 0.9717, 0.1305, 0.6347], ["In", 0.2776, 0.5792, 0.7416], ["O", 0.1529, 0.1586, 0.7582], ["O", 0.0038, 0.9893, 0.6096], ["O", 0.9967, 0.0148, 0.9657]]}, "definitions": "The barrier for holes is the channel's valence edge less the insulator's, and that for electrons is the insulator's conduction edge less the channel's. By our own rule, the glass's valence edge passes over one filled level for every 20 anions, which in oxides usually puts it 0.2 to 0.7 eV under the highest, and with nitrogen can put it further. Its conduction edge passes over up to as many empty levels that are spread over fewer than ten atoms.", "run_times": ["r²SCAN and HSE06 on the channel's crystal (8 atoms): 8 s on 16 vCPUs (Intel Xeon).", "melt, quench and vibrations of the glass with PET-MAD, 6 runs (115 atoms): 1,625 to 1,977 s each on 4 vCPUs (AMD EPYC).", "r²SCAN relaxation of the glass in the DFT code, 6 runs (115 atoms): 126 to 589 s each on 16 vCPUs (AMD EPYC, Intel Xeon).", "levels of the glass in the DFT code, once with HSE06 and twice with dielectric-dependent PBE0, 6 runs (115 atoms): 417 to 945 s each on 16 vCPUs (AMD EPYC, Intel Xeon).", "melt and quench of the insulator on the channel with PET-MAD, 10 runs (279 atoms): 686 to 2,121 s each on 16 vCPUs (AMD EPYC, Intel Xeon).", "r²SCAN relaxation of the stack in the DFT code, 10 runs (375 atoms): 312 to 957 s each on 16 vCPUs (AMD EPYC, Intel Xeon)."]}